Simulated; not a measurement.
{"formula": "BaH2", "space_group": "P6_3/mmc", "property": "orbital make-up of the electronic states", "method": {"name": "r²SCAN, with Löwdin's projections of the states", "program": "our DFT code", "known_error": "In our tests on 61 crystals, our DFT code and VASP agreed within 0.05 eV on a centre and 1 point on a share nine times in ten, but another choice of orbitals often changes a share by 10 to 60% of itself, and typically moves a centre by 0.1 eV, or by 0.3 for an early metal's d and 0.7 for a metal's p."}, "notes": ["Our DFT code projects the states on free atoms' orbitals, made orthogonal by Löwdin's method, and our own script averages over energy, so counts and shares are approximate.", "A shell's centre is the mean energy of the middle 80% of its filled states, over all its element's atoms, and its marks are the means around their 10% and 90% points. Its count includes its share of the bonds, so a formally empty shell has one too.", "Energies are from the valence-band top, and states are counted down to −12 eV, or −17 for Ba 5p. A shell may have gaps between its marks, so its centre is a mean and needn't be a level. Weight in a distant band can pull a mark far out, and the centre too.", "The shares of the highest filled and the lowest empty state are means over any states that are degenerate with them. Those within 0.3 eV can differ, since a flatter band nearby can outweigh that state.", "The rest of the states lies in shells that aren't named, such as most elements' outer s, or in no orbital, as between the atoms. Most metals' empty p shells aren't projected on, so their neighbours' counts and shares take in part of that weight.", "The empty d shell of Ba is projected on for the shares, and not for the counts.", "The d shell of Ba is wide enough to take in part of the neighbours' states, so its weight in the filled states can be too high.", "These states are calculated without spin–orbit coupling, which would split Ba 5p.", "The remaining notes are on the crystal's structure and ground state.", "The gap in r²SCAN is typically 20 to 30% too narrow, by our tests."], "values": {"filled_shells": {"Ba 5p": {"electrons_per_atom": 6.0, "centre_eV": -12.36, "lower_mark_eV": -12.9, "upper_mark_eV": -11.9}, "H 1s": {"electrons_per_atom": 1.6, "centre_eV": -1.7, "lower_mark_eV": -2.5, "upper_mark_eV": -1.0}}, "shares_within_0.3_eV_of_the_valence_band_top_percent": {"H 1s": 90, "Ba 5d": 7, "the rest": 3}, "shares_within_0.3_eV_of_the_conduction_band_bottom_percent": {"Ba 5d": 84, "H 1s": 2, "the rest": 14}, "shares_of_the_highest_filled_state_percent": {"H 1s": 96, "Ba 5d": 1, "the rest": 3}, "shares_of_the_lowest_empty_state_percent": {"Ba 5d": 85, "the rest": 15}}, "structure": {"cell": {"a": 4.439, "c": 5.995}, "sites": [["Ba", "2c", "1/3", "2/3", 0.25], ["H", "2a", 0, 0, 0], ["H", "2d", "1/3", "2/3", 0.75]], "relaxed_in": "r²SCAN", "starting_structure": "a calculated one from the Materials Cloud three-dimensional crystals database, as copied in the data set Massive Atomic Diversity"}, "ground_state": {"method": "r²SCAN", "program": "our DFT code", "energy_above_hull_meV_per_atom": 20, "magnetic_order": "none"}, "notes_on_the_results": {"notes": ["The highest energy at which Ba 5p holds most of the states is −11.93 eV, and the next band begins 7.85 eV above that.", "The remaining notes are on the crystal's structure and ground state.", "The crystal lies 20 meV per atom above another structure of this formula, a measured one (COD 8103886) in space group Pnma."]}, "run_times": {"this_property": ["Our DFT code, r²SCAN single point with density of states, 2 runs (6 atoms, 245 k-points, 2,250-point k-mesh for the density of states): 10 to 11 s each on 4 vCPUs (AMD EPYC).", "Of these, the runs added for the analysis of the shells (methods run: r²SCAN) used 44 vCPU-seconds.", "Of these, the runs added for the analysis of the band edges (methods run: r²SCAN) used 40 vCPU-seconds.", "A calculation may also rest on runs that weren't added for it."]}}